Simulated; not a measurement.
{"formula": "Y2Pt2Sn", "space_group": "C2/c", "property": "core-level shift in X-ray photoemission", "of": {"line": "Y 3d", "reference": "yttrium, in space group 194"}, "method": {"name": "r²SCAN without spin–orbit coupling, with a core electron lifted to the Fermi level on one atom in a supercell of 40 atoms, and the valence electrons relaxed (ΔSCF). Our own script subtracts the reference crystal's result", "program": "VASP 6.6.1", "known_error": "In our tests on 43 lines of metals it missed the measured shifts by 0.3 eV on average, and Pd's and Pt's in intermetallics were about 0.6 too high."}, "notes": ["A positive shift is a higher binding energy than the reference's. The initial-state part is from the level's depth in the ground state, and the screening part is positive where the hole is screened less well than in the reference. Satellites, vibrations and surfaces are left out.", "The level's depth is from the crystal's own cell, and the screening part from two runs of the supercell with the same settings, with the hole and without. There the hole's atom is a species of its own, and the others may have softer PAW files.", "The reference was calculated at its measured structure."], "values": {"binding_energy_from_the_fermi_level_eV": 156.37, "binding_energy_shift_eV": 0.57, "initial_state_part_eV": 0.33, "screening_part_eV": 0.24, "counted_from": "the Fermi level", "reference_counted_from": "the Fermi level"}, "structure": {"cell": {"a": 9.972, "b": 5.572, "c": 8.155, "beta": 105.46}, "sites": [["Y", "8f", 0.1512, 0.1537, 0.1522], ["Pt", "8f", 0.1344, 0.3676, 0.4952], ["Sn", "4e", 0, 0.6869, 0.25]], "relaxed_in": "r²SCAN", "starting_structure": "a calculated one from the Alexandria database"}, "ground_state": {"method": "r²SCAN", "program": "our DFT code", "energy_above_hull_meV_per_atom": 69, "magnetic_order": "none"}, "run_times": {"this_property": ["VASP, r²SCAN ground state with its core levels, 2 runs: 54 s (2 atoms, 3,888 k-points) and 6.7 min (10 atoms, 405 k-points) on 16 vCPUs.", "VASP, r²SCAN ΔSCF core-level binding energy from a ground state and a core-hole run, 2 runs: 9.4 min (36 atoms, 3×3×3 k-mesh) and 31 min (40 atoms, 32 k-points) on 16 vCPUs (AMD EPYC).", "Together these used 13 vCPU-hours.", "Its runs, timed or not, include those on its reference."]}}